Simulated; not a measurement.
{"formula": "CoIr5", "space_group": "Cmmm", "property": "magnetic ground state among collinear orders", "method": {"name": "r²SCAN", "program": "dft", "known_error": "On metals of V to Ni other than oxides and halides in our tests, it told rightly whether a magnet has a net moment or is an antiferromagnet in 82 of 96, made strong magnets' net moments 14% too large on average, and gave moments to 13 of 22 that have no magnetic order. Its competing phases and elements may have used one too. Put on one zero, their energies agreed within 0.13 meV per atom in nine of ten, but about one magnetic run in fifty ended in another state."}, "notes": ["The moments are spins alone, and a site's is that within a sphere whose radius is about 0.4 of its atom's shortest bond.", "A label such as Ir2 counts that element's sites, in the structure's order.", "The values with spin–orbit coupling rest on a further run, with no atom moved and the spins started along c. All the others leave it out.", "r²SCAN puts the magnetic metals Cr, Fe and Co too low in energy beside many of their compounds, so one that has been made can seem unstable, most of all where that element is among its competing phases.", "r²SCAN can give a metal moments that are too large, or that the real one lacks, and can choose the wrong order."], "caution": "Some of these results are doubtful; see the notes after them.", "structure": {"cell": {"a": 3.813, "b": 11.408, "c": 3.798}, "sites": [["Co", "2a", 0, 0, 0], ["Ir", "2c", 0.5, 0, 0.5], ["Ir", "4i", 0, 0.3322, 0], ["Ir", "4j", 0, 0.1639, 0.5]], "relaxed_in": "r²SCAN", "starting_structure": "a calculated one from the Alexandria database"}, "values": {"magnetic_order": "antiferromagnetic", "kind_of_order_is_decided_in_this_method": true, "net_moment_μB_per_formula_unit": 0.0, "site_moments_μB": {"Co": [2.03, -2.03], "Ir2": [0.06, -0.06]}, "with_spin_orbit": {"sizes_of_spin_moments_μB": {"Co": 2.01}}, "without_it_on_the_same_k_points": {"sizes_of_spin_moments_μB": {"Co": 2.05}}, "list_of_orders": [{"order": "the ground state's order (spins opposed in half of the Co–Co pairs at 3.81 Å and all at 6.00 Å)", "energy_meV_per_magnetic_atom": -136}, {"order": "spins opposed in half of the Co–Co pairs at 3.81 Å and half at 6.00 Å", "energy_meV_per_magnetic_atom": -117}, {"order": "spins opposed in half of the Co–Co pairs at 3.81 Å and none at 6.00 Å", "energy_meV_per_magnetic_atom": -83}, {"order": "spins opposed in none of the Co–Co pairs at 3.81 Å and all at 6.00 Å", "energy_meV_per_magnetic_atom": -48}, {"order": "parallel spins", "energy_meV_per_magnetic_atom": 0}, {"order": "spins opposed in all of the Co–Co pairs at 3.81 Å and half at 6.00 Å", "energy_meV_per_magnetic_atom": 7.5}]}, "ground_state": {"method": "r²SCAN", "program": "dft", "energy_above_hull_meV_per_atom": 15}, "notes_on_the_results": {"notes": ["By their coarse meshes of k-points, the list's energies can be several meV off.", "Spins are opposed in half of the Co–Co pairs at 3.81 Å and in all at 5.38 Å.", "This is the lowest state found from seven collinear starts. The list's distances and energies, per Co, are from rougher runs with fewer k-points, on the structure relaxed from parallel spins. With the two compared states relaxed and with the full k-points, this state lies 145 meV per Co below parallel spins. The list leaves out the state without moments, which lies at +227."]}}